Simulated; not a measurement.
{"step": "SiH3SiH* → SiH3* + SiH*", "face": "PtSi(011)", "about": "Part of a network of reactions for the thermal atomic layer deposition of PtSi on itself. The slab was cut from the crystal at rev-vdW-DF2's lattice (a = 5.657, b = 3.626, c = 5.967 Å), and is 8.2 Å thick, with its lowest 50% of atoms held and Si outermost. In rev-vdW-DF2 it had the lowest surface energy of 37 endings of 9 low-index faces that aren't polar, each in its smallest cell, at chemical potentials midway between those of the film's equilibria with its two neighbouring solids. In rev-vdW-DF2's tests of this slab with Cl, CO and an adatom, a finer k-mesh than the energies' moved an energy of adsorption by up to 0.02 eV (1.4%), and more held layers by 0.11 eV (9.7%), where the percentages are of those energies' mean size.", "method": "Plane-wave PAW DFT in our DFT code. rev-vdW-DF2 made the structures and vibrations, from starts that learned potentials proposed, and r²SCAN+rVV10, optB88-vdW and RPBE are single points on those structures. optB88-vdW is close kin to rev-vdW-DF2, so their agreement shows little, and RPBE has no dispersion, so it binds large fragments too weakly. A star marks what is adsorbed. Each fragment is alone in its cell on a clean face, where a film that grows is crowded and rough. Energies are electronic, with no zero-point energy unless they say so. The slab is Pt48Si48, with its lowest 48 atoms held, in a cell of 1.58 nm² by 25 Å, with a dipole correction. Its k-mesh is 2×2 shifted for structures and 2×2 shifted for energies, which are extrapolated from a Gaussian smearing of 0.2 eV. Each energy had a search for lower electronic states. rev-vdW-DF2's also tested for a magnet, and the other methods have spin only where it found one. Wavenumbers are with the slab held still, so by the reduced mass the stretch of a bond to one of its atoms is too low, by up to about half where that atom is much the lighter. Reactants and products are each at their lowest found, and apart, from runs that aren't among those timed here. Atoms count as bonded within 1.22 times the sum of their covalent radii plus 0.1 Å, and hollows of different stacking aren't told apart.", "search": "The learned potential PET-MAD began 18 scans and 40 guesses with the bonds half made, and refined the lowest, which it also tried at 24 other places. Another learned potential climbed from 32 copies of the lowest tops. DFT tried 2 of the lowest paths, and a lower one may exist. Moves between sites and conformers are taken to be faster than the step. One calculator jumped between all these structures, which is the likely cause of any warning on its trajectory's energy.", "known_errors": ["Against 15 barriers of small molecules on Ru, Rh, Ir and NiAl, derived from measurements (three are those of functionals that match molecular beams, one of them RPBE), the mean absolute error was 0.41 eV (46% of the mean size) in rev-vdW-DF2, 0.50 (55%) in r²SCAN+rVV10, 0.35 (39%) in optB88-vdW and 0.16 (18%) in RPBE. On average rev-vdW-DF2 put the 7 from the gas 0.56 eV (77%) too low, the 5 splittings on the surface 0.29 eV (31%) too low and the 3 recombinations 0.28 eV (22%) too high. In rev-vdW-DF2, 29 differences between them of over 0.2 eV (0.87 on average) were 58% off, and 86% had the right sign. So rev-vdW-DF2 missed our pass mark (0.2 eV and 25%, with differences under 50% off and 85% right in sign). RPBE met it. Trends between faces are barely tested. No measured case had a halogen, a precursor or a large ligand, or was on Mo or a silicide.", "A random 162 steps were searched again on PET-MAD alone, about three times as hard and from another seed. In rev-vdW-DF2 its top was over 0.1 eV lower (about 14% of a typical barrier) in 24, and that much higher in 11. Only 10 of the lower ones were converged saddles that lead to the products, and those were at most 0.5 eV lower.", "As a test of the program alone, VASP made r²SCAN+rVV10 single points on the same structures for 1099 steps of smaller fragments without spin. Its barriers differed from our DFT code's by a mean 0.004 eV (0.6% of their mean size), and by at most 0.03."], "outcome": "The top is a saddle that was converged on DFT's forces, with a negative curvature along its mode. DFT relaxations from its two sides gave the structures before and after it. Those could stop at 0.05 eV/Å, so either may be a shelf and no true minimum.", "top_above_the_reactants_eV": {"rev-vdW-DF2": 0.46, "r²SCAN+rVV10": 0.38, "optB88-vdW": 0.5, "RPBE": 0.35, "range": "0.15 eV, 36% of their mean size (0.12 eV without RPBE)"}, "reaction_energy_eV": {"rev-vdW-DF2": -0.47, "r²SCAN+rVV10": -0.57, "optB88-vdW": -0.45, "RPBE": -0.52, "range": "0.12 eV, 24% of their mean size (0.12 eV without RPBE)", "signs": "agree"}, "rates": {"about": "By transition-state theory, at kT/h over the highest in free energy of the top and the two sides, with no tunnelling, diffusion or count of equivalent paths. Where two fragments meet, a constant is per site, and is to be multiplied by both coverages. The adsorbate's atoms vibrate harmonically on a rigid slab, with imaginary modes and those under 50 cm⁻¹ raised to that, which understates the entropy of what is loosely bound.", "°C": [200, 300, 400], "forward": {"rev-vdW-DF2_zero_point_change_to_the_top_eV": -0.05, "rev-vdW-DF2_prefactor_over_the_top_at_300_°C_per_s": "3.1e+12", "log10_rate_constant_per_s": {"rev-vdW-DF2": [8.1, 8.9, 9.5], "r²SCAN+rVV10": [8.9, 9.6, 10.0], "optB88-vdW": [7.7, 8.5, 9.2], "RPBE": [9.2, 9.8, 10.2], "range": [1.5, 1.3, 1.0], "range_without_RPBE": [1.2, 1.1, 0.8]}}, "backward": {"rev-vdW-DF2_zero_point_change_to_the_top_eV": -0.04, "rev-vdW-DF2_prefactor_over_the_top_at_300_°C_per_s": "4.7e+12", "log10_rate_constant_per_s": {"rev-vdW-DF2": [3.2, 4.9, 6.0], "r²SCAN+rVV10": [2.9, 4.7, 5.9], "optB88-vdW": [3.0, 4.7, 5.9], "RPBE": [3.8, 5.4, 6.5], "range": [0.9, 0.7, 0.6], "range_without_RPBE": [0.3, 0.2, 0.1]}}}, "in_rev-vdW-DF2": {"apart": {"SiH3SiH*": "Si to 2 Pt and 1 Si", "SiH3*": "Si to 1 Si", "SiH*": "Si to 2 Pt and 1 Si"}, "along_the_path": {"before": {"eV_against_the_top_on_the_structures_mesh": -0.38, "parting_Si1–Si3_Å": 2.36, "bonded": "Si to 1 Pt and 1 Si"}, "top": {"eV_against_the_top_on_the_structures_mesh": 0.0, "parting_Si1–Si3_Å": 2.65, "bonded": "Si to 1 Pt and 2 Si; Si to 1 Si"}, "after": {"eV_against_the_top_on_the_structures_mesh": -0.23, "parting_Si1–Si3_Å": 3.62, "bonded": "Si to 1 Pt and 1 Si; Si to 1 Si"}}, "at_the_top": {"bonds_to_the_slab_Å": {"Si1–Si(s)": [2.34, 2.87], "Si1–Pt(s)": [2.44], "Si3–Si(s)": [2.47]}, "own_bonds_Å": {"Si1–H2": 1.51, "Si1–Si3": 2.65, "Si3–H4": 1.49, "Si3–H5": 1.51, "Si3–H6": 1.51}, "bader_charge_e": 0.43, "bader_charges_e": {"Si1": 0.97, "H2": -0.62, "Si3": 1.95, "H4": -0.63, "H5": -0.61, "H6": -0.63}, "work_function_eV": {"clean": 5.07, "with_it": 4.96}, "d_band_centre_of_the_bonded_atoms_when_clean_eV": -3.28, "largest_move_of_a_slab_atom_Å": 0.14, "wavenumbers_cm-1": "131i 51 95 172 191 237 311 411 440 482 501 826 863 941 2008 2021 2055 2149", "structure_Å": "Si1 0.00 0.00 1.27; H2 -1.24 0.50 1.98; Si3 2.35 0.40 2.44; H4 2.50 -1.01 2.92; H5 3.70 1.05 2.63; H6 1.50 1.19 3.40; Pt(s) 0.21 0.47 -1.11; Si(s) 0.06 -1.99 0.04; Si(s) 2.48 0.65 -0.01"}}, "run_times": ["a search for a fragment's poses with the learned potential PET-MAD (102 atoms): 135 s on 16 vCPUs (AMD EPYC).", "a search for a step's saddles with the learned potential PET-MAD (102 atoms): 1,899 s on 16 vCPUs (Intel Xeon).", "rev-vdW-DF2 search for a saddle and its ends in our DFT code, with the learned potential PET-MAD choosing the steps (102 atoms): 671 s on 16 vCPUs (AMD EPYC).", "rev-vdW-DF2 relaxation of a slab in our DFT code (96 atoms): 43 s on 16 vCPUs (AMD EPYC).", "rev-vdW-DF2 single point on a slab in our DFT code, with a search for lower electronic states, 3 runs (96 to 102 atoms): 25 to 398 s each on 16 vCPUs (AMD EPYC, Intel Xeon).", "r²SCAN+rVV10 single point on a slab in our DFT code, with a search for lower electronic states, 2 runs (96 to 102 atoms): 137 to 158 s each on 16 vCPUs (AMD EPYC).", "optB88-vdW single point on a slab in our DFT code, with a search for lower electronic states, 2 runs (96 to 102 atoms): 42 to 139 s each on 16 vCPUs (AMD EPYC, Intel Xeon).", "RPBE single point on a slab in our DFT code, with a search for lower electronic states, 2 runs (96 to 102 atoms): 25 to 45 s each on 16 vCPUs (AMD EPYC, Intel Xeon).", "searches for saddles and their ends with a learned potential, and not DFT (102 atoms): 7 s on one shared H100.", "rev-vdW-DF2 force constants of an adsorbate by finite differences in our DFT code (102 atoms): 652 s on 16 vCPUs (AMD EPYC)."]}